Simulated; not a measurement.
{"material": "amorphous SiO₂/largely crystalline HfO₂ with an oxide layer of 75% Ca and 25% La", "family": "dipole layers between amorphous silica and largely crystalline hafnia", "design": {"dopant": "La", "codopant": "Ca", "share": 75}, "added_cations_1e14_per_cm2": {"Ca": 5.44, "La": 1.81}, "method": "Learned potentials made this structure. NEP89 quenched the two films, and PET-MAD relaxed them, and then, with every mass set to 25 u, melted the middle of the stack at 5000 K, held it at 3200 K for 4.5 ps, cooled it to 1400 K in 9 ps and then to 100 K, and relaxed it. r²SCAN at 500 eV (PAW, Γ point, dipole correction) then relaxed it for up to 12 steps, towards 0.12 eV/Å. Atoms tagged 0 stayed where the potentials put them, and those tagged 2 moved as one body. The undoped stacks' and crystalline oxides' values were calculated beforehand in the DFT code, with the same PAW files. A threshold shift is the vacuum step of a blank, which is the same stack with a layer of HfO₂, less this stack's.", "check_against_measurements": "This method missed its check: for six elements, differences between mean shifts were 0.32 V off, where 0.25 was allowed and predicting no change gives 0.44. That supports a large change's direction, and not its size. The other quantities are unchecked. No measured shift was compared for Ca.", "limits": "There is no silicon channel, gate metal or fixed charge, and the layer was put at the interface by hand. The potentials have no explicit long-range electrostatics. PET-MAD's energies favour large dipoles more than r²SCAN's do, so it probably exaggerates differences between layers. The slab's free faces can set its gap. The melt's height is fixed by an assumed volume for each oxide, which the added thickness mostly repeats.", "note": "This is one small glass. Its step scatters from glass to glass by 0.6 to 1.2 V, depending on the layer, so only the mean of many is a prediction. A state's shares are as the DFT code divides it among the atoms, and another division would give other shares.", "zero_of_the_shifts": "The blank only adds HfO₂ to HfO₂, which should shift nothing, yet its vacuum step lies 0.26 ± 0.05 V from that of the stack with no layer, for an unknown cause. So the zero of these shifts is unsure by about that much, and those from the blank were mostly more negative than the measured ones.", "threshold_shift_of_all_cells_V": {"mean": -0.811, "standard_error": 0.077, "cells": 128, "mean_from_the_stack_with_no_layer": -0.547}, "r2SCAN": {"vacuum_step_hafnia_less_silica_eV": -0.618, "slab_gap_eV": 4.272, "highest_filled_state_shares": {"O": 0.9, "Si": 0.0, "Hf": 0.02, "Ca": 0.02, "La": 0.06}, "lowest_empty_state_shares": {"O": 0.47, "Si": 0.03, "Hf": 0.46, "Ca": 0.02, "La": 0.02}, "threshold_shift_V": -1.026, "largest_force_left_eV_per_angstrom": 0.079, "dopants": {"Ca": {"effective_coordination_number": 4.6, "oxygen_bond_angstrom": 2.298, "share_of_its_oxygens_on_Si": 0.36, "share_of_its_oxygens_on_Hf": 0.73}, "La": {"effective_coordination_number": 2.63, "oxygen_bond_angstrom": 2.214, "share_of_its_oxygens_on_Si": 0.33, "share_of_its_oxygens_on_Hf": 0.5}}, "Si_O_Si_bridges": 43, "oxygens_on_one_Si": 10, "O_O_bonds": 0}, "structure_from_the_learned_potentials": {"cell_angstrom": [10.5, 10.5, 29.0], "elements": "O Si Si O O Si Si O O Si O O Si O O O O O Si O O O O O O O O O Si O O Si O O O Si Si O O O Si O O O Si O O Si O O Si Si Si O Si O O O O Si O O Si Si Si O Si Si O O O O O O Hf O Hf Hf O O O O Hf Hf O Hf O O O O O O Hf Hf O O Hf Hf O O Hf O O Hf Hf O O O O Hf Hf O O Hf O O Hf O O O O O Hf O O Hf O Hf O Hf O O O O Hf O O O Hf O O O O Hf O Ca La O La Ca Ca Ca O O O Ca O O O Ca O", "tags": "01110100000101101000111101010101000000001111011110100011100101011101100111221122212122111222121122112212222111121121112212121211122222121122112111111111111111111", "positions_angstrom": [[0.079, 10.281, 7.752], [0.328, 0.707, 11.652], [8.455, 5.128, 10.882], [1.026, 3.799, 9.921], [1.404, 2.57, 7.549], [6.871, 3.251, 9.222], [5.028, 10.358, 7.117], [2.867, 2.865, 5.438], [10.083, 4.404, 7.772], [9.795, 4.608, 6.161], [2.537, 8.238, 8.521], [10.038, 0.67, 10.159], [1.362, 2.436, 5.927], [8.462, 8.412, 11.733], [5.244, 3.543, 14.838], [9.0, 10.304, 5.593], [8.542, 6.537, 9.98], [5.268, 10.115, 8.696], [1.043, 3.939, 8.348], [8.203, 4.44, 5.81], [8.553, 9.157, 9.154], [5.747, 7.992, 12.091], [9.671, 0.979, 12.76], [1.458, 1.916, 11.592], [4.459, 1.349, 6.813], [1.843, 4.448, 12.263], [0.972, 0.906, 5.537], [3.248, 7.807, 12.868], [0.024, 10.211, 6.115], [0.74, 6.552, 14.95], [4.045, 9.175, 6.584], [4.687, 7.083, 12.992], [6.815, 3.069, 7.593], [0.403, 8.743, 5.594], [2.076, 5.134, 7.954], [9.358, 0.05, 8.805], [3.682, 5.298, 8.176], [0.218, 3.483, 5.4], [10.279, 6.094, 5.711], [7.656, 1.917, 5.474], [7.0, 9.016, 12.138], [4.257, 0.49, 10.951], [8.27, 3.854, 9.804], [4.737, 5.588, 12.21], [0.621, 7.326, 6.334], [3.788, 5.586, 9.752], [5.192, 6.982, 14.509], [5.597, 0.423, 10.125], [6.72, 10.152, 11.031], [2.228, 7.192, 6.123], [2.549, 2.951, 12.149], [4.264, 2.882, 6.285], [7.805, 0.562, 6.339], [8.265, 0.832, 7.884], [3.817, 2.725, 15.004], [6.385, 1.845, 9.867], [5.85, 4.32, 9.925], [6.435, 10.212, 6.334], [4.238, 3.925, 7.542], [0.942, 4.992, 11.025], [4.31, 6.599, 7.422], [1.462, 6.33, 10.254], [3.308, 7.849, 7.132], [4.59, 4.74, 10.843], [1.137, 7.534, 9.209], [3.924, 3.311, 11.299], [7.058, 3.302, 6.022], [9.035, 8.067, 10.255], [7.212, 9.578, 13.651], [5.545, 3.432, 5.405], [0.199, 7.421, 7.918], [3.047, 2.467, 13.593], [9.673, 7.207, 19.952], [2.456, 8.978, 16.253], [4.222, 3.745, 22.074], [0.341, 3.748, 23.548], [5.774, 8.861, 19.373], [8.519, 0.507, 14.311], [5.638, 5.5, 21.591], [3.108, 5.495, 21.786], [2.782, 0.244, 23.597], [9.896, 2.084, 17.851], [6.886, 1.994, 23.174], [0.577, 5.519, 19.418], [8.36, 5.496, 21.786], [6.887, 8.994, 23.174], [4.896, 2.483, 17.726], [4.955, 0.267, 19.786], [7.379, 1.687, 18.306], [8.032, 7.244, 23.598], [5.591, 3.748, 23.546], [5.635, 1.998, 21.589], [3.114, 3.768, 18.093], [1.637, 8.993, 23.176], [9.547, 5.418, 17.901], [9.728, 3.755, 19.974], [1.637, 5.494, 23.177], [4.224, 7.246, 22.075], [9.978, 8.876, 17.821], [1.749, 5.285, 17.637], [1.637, 1.994, 23.174], [0.341, 0.248, 23.548], [7.495, 3.778, 16.595], [9.474, 3.745, 22.074], [9.473, 7.247, 22.074], [0.34, 7.25, 23.55], [0.386, 1.999, 21.591], [6.932, 3.954, 19.509], [1.804, 0.017, 19.368], [8.524, 7.4, 18.088], [5.57, 5.532, 19.506], [3.109, 8.994, 21.786], [7.545, 7.166, 16.423], [8.52, 3.56, 18.343], [8.032, 0.244, 23.597], [1.729, 3.796, 19.678], [8.876, 0.188, 17.648], [4.482, 7.257, 19.952], [2.782, 7.242, 23.599], [3.108, 1.997, 21.785], [2.14, 2.056, 17.917], [8.359, 8.996, 21.786], [6.359, 2.117, 16.181], [2.783, 3.744, 23.6], [1.663, 7.293, 19.348], [9.473, 0.246, 22.073], [4.389, 3.727, 19.928], [5.774, 2.138, 19.481], [6.936, 6.946, 19.238], [4.222, 0.246, 22.073], [5.59, 0.249, 23.547], [0.388, 5.5, 21.592], [8.359, 1.996, 21.784], [5.59, 7.248, 23.55], [0.587, 8.97, 19.531], [0.387, 8.998, 21.59], [0.172, 8.354, 10.225], [4.859, 8.863, 17.662], [6.888, 5.494, 23.176], [5.638, 8.998, 21.591], [7.559, 9.299, 18.504], [2.824, 3.624, 15.912], [8.033, 3.744, 23.599], [0.788, 1.87, 19.41], [9.74, 0.271, 19.798], [3.03, 9.244, 11.153], [1.397, 8.659, 14.471], [1.181, 9.93, 12.14], [0.546, 4.724, 15.748], [6.358, 3.269, 12.819], [3.336, 0.195, 17.461], [3.148, 7.271, 17.637], [7.453, 4.961, 12.088], [7.274, 0.292, 16.174], [7.473, 2.156, 14.372], [6.144, 8.778, 15.712], [9.952, 5.11, 11.558], [4.618, 5.382, 17.747], [4.42, 1.297, 15.534], [6.109, 5.474, 15.889], [9.779, 0.064, 15.749]]}, "structure_after_r2SCAN": {"cell_angstrom": [10.5, 10.5, 29.0], "elements": "O Si Si O O Si Si O O Si O O Si O O O O O Si O O O O O O O O O Si O O Si O O O Si Si O O O Si O O O Si O O Si O O Si Si Si O Si O O O O Si O O Si Si Si O Si Si O O O O O O Hf O Hf Hf O O O O Hf Hf O Hf O O O O O O Hf Hf O O Hf Hf O O Hf O O Hf Hf O O O O Hf Hf O O Hf O O Hf O O O O O Hf O O Hf O Hf O Hf O O O O Hf O O O Hf O O O O Hf O Ca La O La Ca Ca Ca O O O Ca O O O Ca O", "tags": "01110100000101101000111101010101000000001111011110100011100101011101100111221122212122111222121122112212222111121121112212121211122222121122112111111111111111111", "positions_angstrom": [[0.079, 10.281, 7.752], [0.314, 0.9, 11.576], [8.487, 5.137, 10.896], [0.982, 3.765, 9.911], [1.404, 2.57, 7.549], [6.874, 3.322, 9.205], [5.028, 10.358, 7.117], [2.867, 2.865, 5.438], [10.083, 4.404, 7.772], [9.795, 4.608, 6.161], [2.537, 8.238, 8.521], [10.033, 0.732, 10.106], [1.362, 2.436, 5.927], [8.537, 8.439, 11.673], [5.431, 3.516, 14.456], [9.0, 10.304, 5.593], [8.684, 6.52, 9.977], [5.268, 10.115, 8.696], [1.043, 3.939, 8.348], [8.203, 4.44, 5.81], [8.618, 9.122, 9.118], [5.833, 8.081, 11.959], [9.718, 1.546, 12.552], [1.694, 1.81, 11.333], [4.459, 1.349, 6.813], [1.873, 4.334, 12.223], [0.972, 0.906, 5.537], [3.295, 8.069, 12.731], [0.024, 10.211, 6.115], [0.923, 6.704, 14.74], [4.045, 9.175, 6.584], [4.694, 7.287, 12.874], [6.815, 3.069, 7.593], [0.403, 8.743, 5.594], [2.076, 5.134, 7.954], [9.358, 0.05, 8.805], [3.682, 5.298, 8.176], [0.218, 3.483, 5.4], [10.279, 6.094, 5.711], [7.656, 1.917, 5.474], [7.078, 9.085, 11.999], [4.34, 0.556, 10.981], [8.285, 3.855, 9.821], [4.696, 5.78, 12.137], [0.621, 7.326, 6.334], [3.753, 5.609, 9.737], [5.214, 7.178, 14.387], [5.629, 0.463, 10.09], [6.846, 10.237, 10.892], [2.228, 7.192, 6.123], [2.687, 2.892, 12.01], [4.264, 2.882, 6.285], [7.805, 0.562, 6.339], [8.265, 0.832, 7.884], [4.047, 2.676, 14.736], [6.348, 1.942, 9.871], [5.891, 4.464, 9.843], [6.435, 10.212, 6.334], [4.238, 3.925, 7.542], [0.934, 4.937, 11.034], [4.31, 6.599, 7.422], [1.399, 6.283, 10.249], [3.308, 7.849, 7.132], [4.654, 4.871, 10.826], [1.167, 7.506, 9.2], [4.06, 3.397, 11.253], [7.058, 3.302, 6.022], [9.139, 8.064, 10.229], [7.328, 9.716, 13.462], [5.545, 3.432, 5.405], [0.199, 7.421, 7.918], [3.146, 2.309, 13.423], [9.975, 7.269, 19.554], [2.527, 9.101, 16.357], [4.521, 3.789, 21.692], [0.639, 3.792, 23.167], [6.096, 8.888, 19.033], [8.722, 0.584, 14.031], [5.937, 5.544, 21.209], [3.407, 5.539, 21.404], [3.081, 0.288, 23.215], [10.178, 2.148, 17.462], [7.185, 2.038, 22.793], [0.873, 5.58, 19.052], [8.658, 5.539, 21.404], [7.186, 9.037, 22.793], [5.165, 2.525, 17.41], [5.254, 0.312, 19.412], [7.67, 1.738, 17.965], [8.33, 7.287, 23.216], [5.89, 3.792, 23.164], [5.934, 2.042, 21.207], [3.408, 3.823, 17.771], [1.936, 9.036, 22.794], [9.833, 5.456, 17.522], [10.028, 3.78, 19.588], [1.936, 5.538, 22.795], [4.522, 7.289, 21.694], [10.272, 8.914, 17.406], [2.057, 5.35, 17.304], [1.936, 2.038, 22.792], [0.64, 0.292, 23.166], [7.694, 3.846, 16.268], [9.773, 3.789, 21.692], [9.772, 7.29, 21.693], [0.639, 7.293, 23.169], [0.685, 2.043, 21.209], [7.244, 3.999, 19.16], [2.077, 0.114, 19.138], [8.822, 7.432, 17.691], [5.89, 5.572, 19.121], [3.408, 9.038, 21.404], [7.816, 7.204, 16.041], [8.808, 3.622, 17.963], [8.331, 0.288, 23.215], [2.033, 3.868, 19.342], [9.179, 0.237, 17.339], [4.793, 7.289, 19.569], [3.08, 7.286, 23.217], [3.407, 2.041, 21.403], [2.428, 2.107, 17.6], [8.658, 9.039, 21.404], [6.608, 2.157, 15.896], [3.082, 3.788, 23.218], [1.972, 7.333, 19.028], [9.771, 0.29, 21.691], [4.693, 3.783, 19.566], [6.084, 2.202, 19.138], [7.249, 6.99, 18.859], [4.521, 0.29, 21.692], [5.889, 0.293, 23.165], [0.687, 5.543, 21.21], [8.658, 2.04, 21.403], [5.889, 7.292, 23.168], [0.917, 9.014, 19.126], [0.686, 9.042, 21.208], [0.272, 8.406, 10.212], [5.154, 8.912, 17.35], [7.186, 5.538, 22.794], [5.936, 9.042, 21.21], [7.857, 9.335, 18.125], [3.104, 3.643, 15.618], [8.332, 3.788, 23.217], [1.061, 1.96, 19.053], [10.007, 0.31, 19.391], [2.806, 9.55, 11.187], [1.354, 8.904, 14.607], [0.909, 10.072, 12.264], [0.878, 4.786, 15.387], [6.517, 3.059, 12.466], [3.672, 0.255, 17.349], [3.483, 7.3, 17.329], [7.416, 5.006, 12.046], [7.598, 0.363, 15.873], [7.633, 2.18, 14.094], [6.394, 8.864, 15.483], [9.959, 5.03, 11.618], [4.936, 5.4, 17.368], [4.689, 1.274, 15.276], [6.366, 5.518, 15.406], [10.086, 0.123, 15.372]]}, "run_times": ["melt and quench of 2 cells with the learned potential PET-MAD, 64 runs (161 atoms): 1,942 to 5,912 s each on 4 vCPUs (AMD EPYC, Intel Xeon).", "r²SCAN relaxation, 128 runs (161 atoms): 113 to 760 s each on 16 vCPUs (AMD EPYC, Intel Xeon).", "HSE06 single point, 4 runs (161 atoms): 579 to 783 s each on 16 vCPUs (AMD EPYC, Intel Xeon)."]}